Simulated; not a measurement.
{"formula": "Zr4Cr4Si7", "space_group": "I4/mmm", "property": "surface energy and work function", "of": {"face": "(1 0 0)", "terminations": ["Zr2Si6, with Si at 1.19 Å beneath it as cut", "Si, with 2 Zr at 0.64 Å beneath it as cut"]}, "method": {"name": "r²SCAN on a slab", "program": "dft", "known_error": "In our r²SCAN tests on four faces of Fe and Ni, work functions were 0.25 to 1.0 eV too low, and Fe's mean surface energy matched measurement; other magnets' are untested."}, "notes": ["The slab was started in the crystal's magnetic order, and no other was tried at the face.", "The surface stress is rough: in our test on one face of a metal, it went from 0.8 to 1.9 N/m with the mesh and the thickness.", "The moments are sizes, for each element's outermost atoms, however deep those lie. Each is within a sphere whose radius is about 0.4 of its atom's shortest bond, so a change in that bond at the face changes the value by that alone.", "The cut breaks 14.6 Zr–Si (2.73 to 2.90 Å), 11.7 Cr–Si (2.49 to 2.51 Å), 11.7 Zr–Zr (3.24 to 3.68 Å), 5.8 Zr–Cr (3.16 Å) and 1.5 Si–Si (2.37 Å) bonds per nm², for the two new faces together.", "The slab's two sides differ, so its energy and stress are their means, and any pair of numbers is in the order of the terminations.", "The slab is bare and stoichiometric. A learned potential (PET-OMat) chose its cut and starting positions, from which r²SCAN relaxed it, with its middle held. A reconstruction may have been missed, and no other thickness was tried.", "The remaining notes are on the crystal's structure and ground state.", "r²SCAN puts the magnetic metals Cr, Fe and Co too low in energy beside many of their compounds, so one that has been made can seem unstable, most of all where that element is among its competing phases.", "r²SCAN can give a metal moments that are too large, or that the real one lacks, and can choose the wrong order."], "structure": {"cell": {"a": 13.378, "c": 5.129}, "sites": [["Zr", "8h", 0.3636, 0.3636, 0], ["Zr", "8i", 0.1944, 0, 0], ["Cr", "16k", 0.1479, 0.6479, 0.25], ["Si", "4e", 0, 0, 0.2494], ["Si", "8h", 0.2056, 0.2056, 0], ["Si", "8i", 0.4113, 0, 0], ["Si", "8j", 0.2115, 0.5, 0]], "relaxed_in": "r²SCAN", "starting_structure": "a calculated one from the Materials Cloud three-dimensional crystals database, as copied in the data set Massive Atomic Diversity", "slab": {"atoms": 60, "thickness_A": 13.4, "surface_cell": {"a": 5.13, "b": 13.38, "gamma": 90.0}}}, "values": {"mean_surface_energy_J_per_m2": 1.97, "work_function_eV": [4.23, 4.28], "mean_tensile_surface_stress_averaged_over_directions_N_per_m": 0.8, "outer_atoms_move_out_from_slab_middle_A": [{"Zr": -0.08, "Si": {"least": -0.19, "greatest": 0.08}}, {"Si": -0.06}], "moment_within_spheres_of_topmost_atoms_μB": [{"Cr": 2.04}, {"Cr": 2.95}], "their_moment_within_spheres_in_the_crystal_μB": [{"Cr": 2.01}, {"Cr": 2.01}]}, "ground_state": {"method": "r²SCAN", "program": "dft", "energy_above_hull_meV_per_atom": 26, "magnetic_order": "antiferromagnetic"}, "run_times": {"this_property": ["The learned potential PET-OMat, first guess at the structure, which DFT may not use (60 atoms): 9 s on 4 vCPUs (Intel Xeon).", "The learned potential PET-OMat, screening and relaxations of candidate slabs, 6 runs: from 8 s (at most 96 atoms) to 2.1 min (at most 159 atoms, 2 faces) on 16 vCPUs (AMD EPYC), summing to 7.1 min.", "r²SCAN relaxation in a fixed cell, 2 runs (spin-polarised, cell with vacuum): 3.9 min (60 atoms, 24 k-points, 6 steps) and 7.4 min (120 atoms, 16 k-points, 5 steps) on 16 vCPUs (AMD EPYC).", "r²SCAN relaxation in a fixed cell, 2 runs (120 atoms, 16 k-points, spin-polarised, cell with vacuum): 14 min (8 steps) and 26 min (12 steps) on 32 vCPUs (AMD EPYC).", "r²SCAN single point, 6 runs (spin-polarised): from 2.6 min (60 atoms, 275 k-points) to 13 min (120 atoms, 22 k-points, cell with vacuum) on 16 vCPUs, summing to 34 min.", "r²SCAN single point (120 atoms, 22 k-points, spin-polarised, cell with vacuum): 8.8 min on 32 vCPUs (AMD EPYC).", "Together these used 40 vCPU-hours.", "These runs were for 4 cuts of its faces together."]}}